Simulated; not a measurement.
{"material": "amorphous Fe₇₂Co₁₈B₁₀", "nominal_atomic_percent": {"B": 10.0, "Co": 18.0, "Fe": 72.0}, "how_its_cells_were_made": "The learned potential PET-OMat-S 1.0 cooled 4 melts of about 100 atoms (starting temperature 2800 to 2900 K) at 77 to 80 K/ps, with its pressure corrected to DFT's, to 45% of their starting temperature, and then to 300 K in a few ps. VASP, in r²SCAN at one k-point, with collinear spin from a ferromagnetic start, then relaxed each glass's atoms and volume at 0 K. So fast a quench leaves more disorder than a real glass has, and the composition may really crystallise or unmix.", "cell": "Number 4 of 4. One cell's values scatter about the glass's.", "atoms_in_the_cell": {"B": 10, "Co": 18, "Fe": 72}, "structure": {"method": "A learned potential's quench, relaxed in r²SCAN by VASP.", "cubic_cell_side_angstrom": 10.38, "positions_angstrom": {"B": [[1.3, 1.79, 4.28], [9.77, 3.78, 0.78], [5.38, 5.2, 5.6], [6.02, 2.4, 4.11], [4.11, 6.31, 0.38], [10.26, 7.48, 7.86], [6.97, 9.89, 7.25], [8.69, 4.97, 4.7], [8.05, 9.92, 4.13], [7.81, 4.69, 8.82]], "Co": [[4.44, 3.98, 7.0], [8.06, 6.77, 3.75], [1.05, 9.76, 4.22], [1.25, 10.04, 0.3], [1.63, 1.49, 8.95], [2.15, 4.8, 3.78], [0.15, 5.46, 8.48], [0.92, 5.09, 5.99], [0.21, 8.81, 6.37], [6.52, 3.19, 8.53], [8.89, 10.3, 6.17], [10.03, 0.6, 8.3], [7.15, 6.11, 5.69], [7.17, 0.96, 2.96], [2.6, 8.95, 6.16], [8.05, 2.91, 4.24], [6.22, 5.38, 7.6], [8.75, 4.47, 6.81]], "Fe": [[5.0, 6.38, 3.83], [7.8, 7.77, 10.09], [5.41, 2.62, 2.03], [5.27, 0.09, 1.21], [7.65, 1.17, 0.57], [4.41, 3.95, 4.27], [6.53, 9.88, 9.47], [8.82, 4.76, 2.44], [6.89, 0.86, 5.42], [7.25, 3.8, 0.63], [3.07, 9.83, 2.09], [3.23, 5.7, 5.78], [1.19, 0.9, 2.4], [1.04, 8.39, 2.17], [7.28, 9.12, 1.71], [3.64, 0.06, 9.72], [10.35, 1.69, 0.35], [5.05, 9.69, 5.99], [2.41, 4.53, 7.89], [3.15, 2.27, 3.17], [9.25, 9.7, 10.3], [2.93, 1.92, 0.73], [4.6, 1.9, 5.64], [8.88, 5.55, 0.03], [5.45, 1.9, 10.08], [4.0, 8.71, 8.12], [2.39, 3.01, 5.71], [9.26, 7.42, 1.73], [2.24, 5.86, 9.95], [0.87, 0.93, 6.26], [5.14, 5.15, 1.76], [1.44, 9.31, 8.42], [6.96, 6.55, 1.73], [3.63, 2.45, 8.53], [9.62, 6.68, 5.93], [0.16, 7.55, 9.9], [4.12, 6.32, 8.49], [3.0, 4.27, 1.55], [0.88, 3.33, 2.28], [7.81, 1.13, 8.32], [9.11, 3.14, 9.2], [3.11, 0.54, 7.25], [5.29, 8.04, 10.18], [1.92, 7.04, 7.53], [2.79, 6.67, 2.29], [6.63, 4.6, 3.64], [6.31, 8.6, 3.93], [1.57, 7.34, 4.73], [0.04, 5.97, 3.63], [4.99, 0.37, 3.6], [1.29, 3.67, 10.05], [8.76, 8.91, 8.11], [10.34, 3.4, 4.74], [2.78, 8.09, 0.01], [8.37, 6.54, 8.11], [3.65, 8.51, 4.1], [9.53, 8.48, 4.08], [4.8, 8.1, 2.03], [6.29, 5.83, 9.86], [9.44, 10.17, 2.23], [8.88, 2.23, 6.5], [6.33, 7.88, 7.97], [6.54, 3.39, 6.01], [2.92, 0.5, 4.76], [5.47, 0.96, 7.72], [0.65, 5.62, 1.27], [4.39, 4.21, 9.88], [9.01, 2.35, 2.21], [0.51, 3.1, 7.49], [4.96, 7.32, 6.06], [7.64, 8.4, 5.86], [9.59, 1.05, 4.26]]}}, "density": {"method": "The volume that VASP's r²SCAN gave after the learned potential's quench.", "known_error": "Against 31 measured amorphous metals it was 3% high on average, and its root-mean-square error in a change was 9%.", "g_per_cm3": 7.71}}